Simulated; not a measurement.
{"material": "amorphous Si₃₆As₂₄Te₄₀", "nominal_atomic_percent": {"As": 24.0, "Si": 36.0, "Te": 40.0}, "how_its_cells_were_made": "A learned potential (a NEP) cooled 6 melts of about 100 atoms (starting temperature 1200 K) at 0.7 K/ps, under 0.3 GPa, and another, PET-MAD, annealed them. VASP, in r²SCAN+rVV10 without spin, then relaxed each glass's atoms and volume at 0 K. The melts were cooled under a load, which was chosen to bring six trial glasses near their measured densities. So fast a quench leaves more disorder than a real glass has, and the composition may really crystallise or unmix.", "cell": "Number 3 of 6. One cell's values scatter about the glass's.", "atoms_in_the_cell": {"As": 24, "Si": 36, "Te": 40}, "structure": {"method": "A learned potential's quench, last relaxed in r²SCAN+rVV10 by our DFT code.", "cubic_cell_side_angstrom": 14.466, "positions_angstrom": {"As": [[12.76, 11.58, 3.91], [1.89, 10.96, 14.18], [7.79, 7.52, 11.91], [9.4, 9.73, 1.0], [8.94, 4.69, 11.83], [13.87, 9.21, 12.13], [6.43, 0.45, 2.46], [11.03, 13.69, 6.77], [6.65, 9.3, 4.97], [8.01, 12.55, 5.05], [12.69, 10.75, 9.15], [3.09, 4.2, 2.58], [12.41, 11.25, 0.9], [5.91, 11.55, 1.55], [10.29, 8.97, 13.26], [9.42, 2.25, 11.45], [14.45, 13.2, 11.41], [5.31, 1.7, 4.25], [7.2, 13.21, 7.42], [8.28, 2.75, 0.76], [10.4, 14.45, 2.59], [13.41, 6.58, 7.14], [12.06, 4.32, 9.64], [1.03, 6.77, 10.55]], "Si": [[14.16, 5.37, 9.11], [7.55, 8.27, 1.24], [12.58, 5.79, 13.06], [4.13, 1.77, 10.28], [0.55, 8.97, 14.25], [11.52, 4.09, 2.42], [3.17, 1.85, 3.18], [6.16, 12.81, 3.52], [5.45, 11.54, 8.05], [11.28, 6.14, 8.28], [10.46, 5.81, 1.16], [12.78, 9.61, 5.2], [8.03, 11.59, 0.37], [6.5, 7.4, 13.79], [5.37, 3.94, 3.42], [0.92, 11.05, 11.96], [6.94, 2.84, 9.15], [14.06, 12.74, 9.08], [0.21, 12.05, 0.96], [0.44, 5.65, 12.57], [13.2, 8.98, 1.26], [6.08, 9.45, 2.63], [6.67, 9.54, 11.78], [4.93, 7.64, 4.85], [0.27, 3.38, 4.52], [11.74, 7.49, 0.08], [6.92, 4.45, 1.7], [9.88, 2.35, 2.52], [11.06, 5.72, 11.28], [2.49, 3.44, 10.43], [8.38, 0.16, 3.87], [3.4, 12.29, 9.14], [9.69, 4.27, 14.02], [4.84, 10.51, 6.02], [10.96, 11.47, 7.62], [12.16, 10.53, 13.14]], "Te": [[13.95, 3.56, 2.12], [6.41, 2.09, 11.52], [12.05, 3.34, 13.71], [0.31, 0.1, 0.69], [8.46, 6.36, 2.74], [7.18, 5.43, 8.97], [10.69, 7.88, 9.99], [7.67, 11.84, 12.35], [3.45, 5.78, 10.37], [14.17, 9.2, 7.34], [13.55, 7.87, 3.52], [6.12, 9.42, 9.3], [11.78, 12.5, 11.58], [1.02, 3.35, 8.37], [3.31, 13.93, 11.09], [3.33, 8.54, 6.57], [5.45, 5.14, 14.27], [9.3, 1.99, 8.9], [1.56, 12.81, 7.46], [13.18, 13.7, 5.3], [5.75, 5.33, 5.49], [11.46, 5.19, 4.69], [3.97, 8.05, 2.55], [9.11, 5.6, 6.95], [9.41, 13.72, 0.25], [1.18, 3.23, 12.61], [12.76, 3.19, 6.09], [3.04, 0.3, 1.14], [12.47, 0.24, 8.69], [10.4, 9.53, 6.07], [1.72, 6.74, 14.44], [0.84, 11.49, 3.34], [3.94, 12.44, 4.63], [4.72, 9.14, 13.36], [2.05, 5.12, 4.85], [8.91, 2.41, 4.9], [8.93, 11.93, 9.01], [1.52, 1.22, 4.94], [2.74, 10.18, 10.38], [4.85, 1.93, 7.88]]}}, "density": {"method": "The volume that VASP's r²SCAN+rVV10 gave after the learned potential's quench.", "known_error": "It was about 4% under the measured density in 32 chalcogenide glasses and films.", "g_per_cm3": 4.34}, "thermal_conductivity": {"method": "Calculated by the harmonic theory of Allen and Feldman, in r²SCAN+rVV10 without spin, by our plane-wave PAW DFT code. That relaxed the cell's atoms again at its volume, to 0.003 eV/Å, and found its force constants by perturbation theory, at 300 eV and Γ. They were interpolated to 4×4×4 wavevectors, with the long-ranged forces of the Born charges. A mode's diffusivity sums its couplings to the others by the heat flux, and we gave that sum's delta function a Gaussian's standard deviation of 0.45 meV, which is four spacings of the lower half of the modes. The modes have Bose–Einstein statistics, and the structure is frozen at every temperature. Anharmonicity, the long free paths of sound waves, any electrons' heat and a film's interfaces are left out.", "known_error": "It usually reads low, and it failed its check on changes. For about 35 chalcogenide glasses and films at room temperature, it gave a median of about 0.75 of the measured value, and 0.6 to 1.15 for eight in ten. Most bulk selenides read about 0.7, as did Ge₂Sb₂Te₅, the best-measured film, while one laboratory's films and two Te-rich glasses mostly read high. It followed the changes among bulk Ge–Ga–Se glasses, but among like tellurides it did worse than assuming none. Other temperatures are unchecked, and many such glasses soften or crystallise below 600 K.", "at_300_k_w_per_m_k": 0.147, "along_x_y_and_z_at_300_k_w_per_m_k": [0.147, 0.141, 0.155], "by_temperature_w_per_m_k": {"100 K": 0.128, "150 K": 0.138, "200 K": 0.143, "250 K": 0.146, "300 K": 0.147, "400 K": 0.149, "500 K": 0.15, "600 K": 0.151}}, "dielectric_response": {"method": "Perturbation theory in r²SCAN+rVV10 by our DFT code, on one shifted k-point, with the ions' part from the harmonic modes at Γ. One soft mode can dominate that part in a cell.", "known_error": "These weren't checked against measurements, and defect levels in a quenched cell's gap can inflate them. In 99 chalcogenide cells the electronic constant was a median 6% above that of a method in VASP, and the static one 9%. In this cell, the program warned that the k-points may be too few for this response.", "electronic_dielectric_constant": 11.3, "static_dielectric_constant": 16.1, "mean_born_charges_e": {"As": -0.48, "Si": 1.43, "Te": -1.0}}, "run_times": ["r²SCAN+rVV10 relaxation, perturbation theory with a field and Allen–Feldman sums in our DFT code (100 atoms): 797 s on 16 vCPUs (AMD EPYC)."]}